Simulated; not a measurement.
{"material": "amorphous SiO₂/largely crystalline HfO₂ with an oxide layer of 50% Gd and 50% Nb", "family": "dipole layers between amorphous silica and largely crystalline hafnia", "design": {"dopant": "Nb", "codopant": "Gd", "share": 50}, "added_cations_1e14_per_cm2": {"Gd": 3.63, "Nb": 3.63}, "method": "Learned potentials made this structure. NEP89 quenched the two films, and PET-MAD relaxed them, and then, with every mass set to 25 u, melted the middle of the stack at 5000 K, held it at 3200 K for 4.5 ps, cooled it to 1400 K in 9 ps and then to 100 K, and relaxed it. r²SCAN in VASP at 420 eV (PAW, Γ point, dipole correction) then relaxed it for up to 12 steps, towards 0.12 eV/Å. Atoms tagged 0 stayed where the potentials put them, and those tagged 2 moved as one body. A threshold shift is the vacuum step of a blank, which is the same stack with a layer of HfO₂, less this stack's. The learned potential is poor for open 4f shells, so it melted Y in place of Gd, and only the DFT relaxation tells the two apart. There Gd is trivalent, with its 4f electrons held in the core, so their levels are left out of the gap. Our DFT code has no PAW file of Eu, Gd or Yb with 4f in the core, so VASP calculated these cells. The undoped ones are our DFT code's.", "check_against_measurements": "This method missed its check: for six elements, differences between mean shifts were 0.32 V off, where 0.25 was allowed and predicting no change gives 0.44. That supports a large change's direction, and not its size. The other quantities are unchecked. Measured with Gd alone, in other stacks: about −0.35 V from a cap of unknown dose, though +0.11 V without the gate's silicon overlayer (Caraveo-Frescas et al., Applied Physics Letters, 2012). No measured shift was compared for Nb.", "limits": "There is no silicon channel, gate metal or fixed charge, and the layer was put at the interface by hand. The potentials have no explicit long-range electrostatics. PET-MAD's energies favour large dipoles more than r²SCAN's do, so it probably exaggerates differences between layers. The slab's free faces can set its gap. The melt's height is fixed by an assumed volume for each oxide, which the added thickness mostly repeats.", "note": "This is one small glass. Its step scatters from glass to glass by 0.6 to 1.2 V, depending on the layer, so only the mean of many is a prediction. A state's shares are of its weight inside VASP's PAW spheres, and another division would give other shares.", "zero_of_the_shifts": "The blank only adds HfO₂ to HfO₂, which should shift nothing, yet its vacuum step lies 0.26 ± 0.05 V from that of the stack with no layer, for an unknown cause. So the zero of these shifts is unsure by about that much, and those from the blank were mostly more negative than the measured ones. This layer's mean shift is negative from the blank and positive from the stack with no layer, so the calculation doesn't show which way it moves a threshold.", "threshold_shift_of_all_cells_V": {"mean": -0.213, "standard_error": 0.074, "cells": 127, "mean_from_the_stack_with_no_layer": 0.05}, "r2SCAN": {"vacuum_step_hafnia_less_silica_eV": 0.14, "slab_gap_eV": 3.172, "highest_filled_state_shares": {"O": 0.89, "Si": 0.0, "Hf": 0.05, "Gd": 0.06, "Nb": 0.01}, "lowest_empty_state_shares": {"O": 0.12, "Si": 0.0, "Hf": 0.01, "Gd": 0.0, "Nb": 0.86}, "threshold_shift_V": -1.106, "largest_force_left_eV_per_angstrom": 0.305, "dopants": {"Gd": {"effective_coordination_number": 5.43, "oxygen_bond_angstrom": 2.281, "share_of_its_oxygens_on_Si": 0.47, "share_of_its_oxygens_on_Hf": 0.32}, "Nb": {"effective_coordination_number": 4.59, "oxygen_bond_angstrom": 1.936, "share_of_its_oxygens_on_Si": 0.35, "share_of_its_oxygens_on_Hf": 0.29}}, "Si_O_Si_bridges": 41, "oxygens_on_one_Si": 14, "O_O_bonds": 0}, "HSE06_on_that_structure": {"slab_gap_eV": 4.209}, "structure_from_the_learned_potentials": {"cell_angstrom": [10.5, 10.5, 30.0], "elements": "O Si Si Si O O O Si O O O O O O O Si O O Si Si O O Si O O Si O O Si O Si O Si O Si O O O Si O O O O O Si Si O O O Si O O O O Si O O Si O O O O O Si O Si O Si Si Si O O O O Hf O O O Hf Hf O Hf O Hf Hf O O Hf O O O O Hf O O O O Hf Hf O O O Hf O O Hf O O O O Hf O Hf Hf O O Hf Hf Hf O O O O O O O O O Hf O O Hf Hf Hf Hf O O O O Hf O O O O O O O O O O O O O Gd O Nb Gd Gd O Nb O Nb O Nb O O O Gd", "tags": "000101011001010100111011011100010111100000010000100101010111101011000101121212111112222212121112122222221121222112121211212212111121221211222111111111111111111111111111", "positions_angstrom": [[7.743, 0.365, 5.816], [9.655, 6.299, 8.435], [7.18, 1.645, 6.691], [9.86, 8.392, 10.712], [1.966, 5.513, 6.018], [2.992, 4.021, 10.028], [10.245, 7.582, 7.65], [2.114, 9.105, 10.587], [10.219, 0.588, 17.009], [6.762, 8.245, 5.622], [7.498, 1.3, 8.269], [9.885, 9.982, 10.136], [8.402, 5.485, 7.784], [0.94, 8.03, 10.85], [0.429, 5.288, 8.356], [9.046, 1.743, 17.06], [3.124, 0.401, 7.042], [3.268, 7.054, 7.78], [1.71, 7.176, 15.356], [4.054, 4.952, 10.837], [6.926, 6.472, 11.087], [9.973, 4.476, 6.065], [6.248, 6.434, 13.955], [9.019, 9.464, 14.698], [5.882, 6.712, 7.609], [8.225, 8.78, 13.461], [7.097, 10.059, 10.353], [5.482, 4.199, 11.135], [1.796, 0.036, 7.912], [5.55, 1.588, 6.492], [4.544, 6.226, 8.367], [3.329, 8.309, 11.442], [3.195, 3.532, 8.459], [9.289, 7.112, 9.828], [9.341, 2.9, 12.11], [7.747, 0.759, 17.01], [1.666, 0.082, 11.157], [1.057, 1.199, 8.807], [6.973, 10.341, 8.818], [4.412, 6.795, 5.482], [4.245, 4.676, 7.985], [9.366, 8.758, 5.63], [4.045, 2.17, 8.568], [5.557, 6.076, 15.292], [7.913, 9.271, 6.211], [8.308, 4.665, 6.387], [7.144, 5.593, 5.583], [2.264, 9.379, 8.958], [5.418, 10.002, 18.654], [2.872, 6.86, 6.203], [5.365, 10.351, 8.46], [6.732, 5.059, 13.241], [7.734, 9.245, 7.859], [5.013, 7.257, 13.043], [6.051, 6.814, 5.997], [10.34, 2.18, 10.957], [7.751, 3.126, 6.361], [6.923, 4.968, 11.631], [5.835, 1.679, 13.82], [2.877, 7.203, 16.478], [0.774, 5.833, 15.246], [1.903, 3.441, 7.447], [9.189, 8.4, 12.182], [0.908, 4.65, 6.924], [4.5, 6.32, 9.97], [3.402, 7.137, 12.664], [0.64, 10.018, 6.941], [0.274, 8.526, 6.45], [4.538, 0.976, 7.61], [0.422, 0.797, 10.302], [1.712, 7.989, 5.812], [8.674, 2.521, 18.504], [4.328, 3.359, 16.37], [2.135, 5.773, 22.696], [9.897, 2.242, 20.413], [10.108, 2.278, 22.49], [5.571, 7.566, 17.662], [2.136, 9.274, 22.699], [4.585, 2.311, 20.388], [4.546, 5.782, 20.412], [8.71, 3.951, 20.684], [9.765, 5.759, 20.367], [4.928, 9.531, 14.996], [3.601, 9.272, 24.097], [6.266, 0.529, 22.995], [7.381, 2.281, 22.698], [4.853, 5.779, 22.513], [6.266, 7.527, 22.995], [4.745, 10.473, 11.982], [4.896, 0.526, 24.47], [3.442, 4.047, 20.627], [7.712, 4.029, 24.514], [9.673, 9.253, 20.339], [5.959, 7.556, 20.591], [0.746, 4.036, 20.838], [7.378, 9.279, 22.7], [2.96, 9.18, 18.879], [3.601, 2.272, 24.097], [8.858, 2.278, 24.078], [10.15, 7.528, 24.444], [7.71, 0.53, 24.512], [10.106, 5.777, 22.49], [3.6, 5.773, 24.095], [4.853, 9.278, 22.514], [5.957, 0.522, 20.886], [2.039, 0.627, 19.057], [2.453, 7.522, 24.513], [0.721, 7.535, 20.861], [2.453, 4.023, 24.513], [4.896, 7.524, 24.47], [1.021, 0.523, 22.978], [1.585, 3.684, 16.944], [1.856, 7.464, 19.233], [1.021, 4.022, 22.975], [0.335, 8.983, 18.668], [2.453, 0.522, 24.518], [7.246, 3.984, 19.299], [8.858, 5.776, 24.077], [1.907, 4.033, 19.139], [3.21, 2.4, 18.775], [10.152, 4.024, 24.446], [3.137, 5.77, 18.803], [10.149, 0.527, 24.445], [4.896, 4.026, 24.471], [8.712, 7.45, 20.549], [4.854, 2.279, 22.514], [3.417, 0.577, 20.55], [0.635, 5.772, 18.881], [4.542, 9.313, 20.38], [3.41, 7.501, 20.637], [2.136, 2.271, 22.699], [7.212, 7.399, 18.818], [1.02, 7.524, 22.975], [8.857, 9.277, 24.078], [7.09, 0.575, 19.003], [7.38, 5.778, 22.698], [0.746, 8.409, 15.774], [0.75, 2.256, 18.973], [7.711, 7.527, 24.512], [6.266, 4.028, 22.996], [10.106, 9.277, 22.49], [10.065, 3.834, 13.258], [0.703, 0.423, 20.772], [6.018, 2.372, 18.938], [7.974, 9.254, 19.095], [8.614, 1.656, 12.765], [1.823, 3.185, 14.567], [3.259, 5.624, 12.09], [8.315, 5.661, 18.792], [8.671, 0.656, 20.406], [2.389, 7.428, 13.864], [5.998, 4.029, 20.926], [2.757, 0.599, 17.089], [6.762, 1.218, 11.941], [9.497, 2.92, 16.002], [0.328, 3.979, 15.048], [4.52, 5.623, 16.995], [4.248, 9.156, 16.972], [5.779, 5.33, 18.811], [9.696, 9.235, 16.479], [8.592, 7.968, 17.072], [4.563, 0.399, 13.832], [3.101, 1.219, 14.62], [2.859, 2.36, 16.242], [7.521, 7.418, 14.0], [7.014, 9.645, 12.856], [8.137, 3.844, 11.355], [5.873, 8.457, 11.307]]}, "structure_after_r2SCAN": {"cell_angstrom": [10.5, 10.5, 30.0], "elements": "O Si Si Si O O O Si O O O O O O O Si O O Si Si O O Si O O Si O O Si O Si O Si O Si O O O Si O O O O O Si Si O O O Si O O O O Si O O Si O O O O O Si O Si O Si Si Si O O O O Hf O O O Hf Hf O Hf O Hf Hf O O Hf O O O O Hf O O O O Hf Hf O O O Hf O O Hf O O O O Hf O Hf Hf O O Hf Hf Hf O O O O O O O O O Hf O O Hf Hf Hf Hf O O O O Hf O O O O O O O O O O O O O Gd O Nb Gd Gd O Nb O Nb O Nb O O O Gd", "tags": "000101011001010100111011011100010111100000010000100101010111101011000101121212111112222212121112122222221121222112121211212212111121221211222111111111111111111111111111", "positions_angstrom": [[7.743, 0.365, 5.816], [9.655, 6.299, 8.435], [7.18, 1.645, 6.691], [9.794, 8.386, 10.714], [1.966, 5.513, 6.018], [2.916, 3.998, 9.997], [10.245, 7.582, 7.65], [2.07, 9.078, 10.59], [9.614, 0.089, 17.157], [6.762, 8.245, 5.622], [7.498, 1.3, 8.269], [9.848, 9.953, 10.091], [8.402, 5.485, 7.784], [0.875, 8.017, 10.837], [0.429, 5.288, 8.356], [8.543, 1.324, 16.986], [3.124, 0.401, 7.042], [3.268, 7.054, 7.78], [1.446, 6.749, 15.195], [3.992, 4.903, 10.811], [6.908, 6.301, 11.031], [9.973, 4.476, 6.065], [6.1, 6.296, 13.96], [8.844, 9.229, 14.797], [5.882, 6.712, 7.609], [8.113, 8.694, 13.485], [7.045, 10.029, 10.35], [5.383, 4.077, 11.073], [1.796, 0.036, 7.912], [5.55, 1.588, 6.492], [4.544, 6.226, 8.367], [3.251, 8.245, 11.441], [3.195, 3.532, 8.459], [9.249, 7.105, 9.81], [9.258, 2.687, 12.058], [7.108, 0.576, 16.889], [1.613, 0.053, 11.147], [1.057, 1.199, 8.807], [6.973, 10.341, 8.818], [4.412, 6.795, 5.482], [4.245, 4.676, 7.985], [9.366, 8.758, 5.63], [4.045, 2.17, 8.568], [5.51, 5.912, 15.343], [7.913, 9.271, 6.211], [8.308, 4.665, 6.387], [7.144, 5.593, 5.583], [2.264, 9.379, 8.958], [4.904, 9.652, 18.532], [2.872, 6.86, 6.203], [5.365, 10.351, 8.46], [6.538, 4.92, 13.205], [7.734, 9.245, 7.859], [4.856, 7.12, 13.062], [6.051, 6.814, 5.997], [10.303, 2.153, 10.874], [7.751, 3.126, 6.361], [6.826, 4.826, 11.614], [6.037, 1.56, 13.902], [2.637, 6.814, 16.289], [0.758, 5.3, 15.004], [1.903, 3.441, 7.447], [9.068, 8.394, 12.157], [0.908, 4.65, 6.924], [4.47, 6.281, 9.972], [3.258, 7.045, 12.631], [0.64, 10.018, 6.941], [0.274, 8.526, 6.45], [4.538, 0.976, 7.61], [0.386, 0.762, 10.274], [1.712, 7.989, 5.812], [8.27, 2.149, 18.432], [4.033, 3.03, 16.32], [1.608, 5.319, 22.546], [9.416, 1.81, 20.265], [9.581, 1.824, 22.34], [5.063, 7.226, 17.737], [1.609, 8.82, 22.549], [4.128, 1.851, 20.251], [4.107, 5.339, 20.274], [8.23, 3.514, 20.601], [9.302, 5.318, 20.237], [5.213, 9.113, 15.104], [3.074, 8.818, 23.946], [5.739, 0.075, 22.844], [6.854, 1.827, 22.547], [4.326, 5.325, 22.362], [5.739, 7.073, 22.845], [4.719, 10.37, 12.093], [4.369, 0.072, 24.319], [2.976, 3.577, 20.448], [7.184, 3.575, 24.363], [9.178, 8.829, 20.207], [5.49, 7.124, 20.498], [0.249, 3.603, 20.699], [6.851, 8.825, 22.55], [2.472, 8.724, 18.808], [3.074, 1.818, 23.946], [8.331, 1.824, 23.927], [9.623, 7.074, 24.294], [7.183, 0.076, 24.362], [9.58, 5.323, 22.339], [3.073, 5.319, 23.944], [4.326, 8.824, 22.363], [5.468, 0.064, 20.747], [1.566, 0.17, 18.956], [1.926, 7.068, 24.363], [0.225, 7.094, 20.723], [1.926, 3.569, 24.362], [4.37, 7.07, 24.32], [0.494, 0.069, 22.827], [1.246, 3.347, 16.863], [1.446, 6.994, 19.157], [0.494, 3.568, 22.825], [-0.15, 8.433, 18.511], [1.926, 0.068, 24.367], [6.804, 3.545, 19.211], [8.331, 5.322, 23.927], [1.464, 3.612, 19.03], [2.796, 1.937, 18.535], [9.624, 3.57, 24.295], [2.718, 5.347, 18.678], [9.622, 0.073, 24.295], [4.37, 3.572, 24.321], [8.223, 7.031, 20.376], [4.327, 1.825, 22.364], [2.937, 0.16, 20.41], [0.214, 5.32, 18.787], [4.066, 8.854, 20.238], [2.945, 7.033, 20.549], [1.609, 1.817, 22.549], [6.794, 6.946, 18.699], [0.494, 7.07, 22.825], [8.33, 8.823, 23.927], [6.602, 0.133, 18.857], [6.853, 5.324, 22.548], [0.369, 7.817, 15.753], [0.355, 1.84, 18.891], [7.184, 7.073, 24.361], [5.739, 3.574, 22.845], [9.579, 8.823, 22.34], [9.934, 3.549, 13.248], [0.19, -0.072, 20.594], [5.59, 1.944, 18.863], [7.575, 8.836, 18.818], [8.574, 1.343, 12.538], [1.384, 2.239, 14.65], [3.156, 5.533, 12.042], [7.893, 5.197, 18.685], [8.18, 0.213, 20.266], [2.155, 7.264, 13.772], [5.497, 3.595, 20.793], [2.203, 0.066, 17.008], [6.602, 1.321, 11.834], [9.14, 2.458, 15.94], [0.111, 3.439, 15.111], [4.191, 5.26, 16.85], [3.832, 8.812, 16.772], [5.391, 4.929, 18.706], [9.364, 8.644, 16.619], [8.125, 7.345, 16.896], [4.922, 0.095, 14.001], [3.389, 0.765, 14.85], [2.612, 1.89, 16.31], [7.365, 7.277, 13.798], [6.907, 9.604, 12.913], [7.962, 3.611, 11.388], [5.886, 8.353, 11.359]]}, "run_times": ["melt and quench of 2 cells with the learned potential PET-MAD, 64 runs (168 atoms): 2,176 to 6,065 s each on 4 vCPUs (AMD EPYC, Intel Xeon).", "r²SCAN relaxation in VASP, 128 runs (168 atoms): 936 to 8,833 s each on 16 vCPUs (AMD EPYC, Intel Xeon).", "HSE06 single point in VASP, 4 runs (168 atoms): 1,689 to 2,091 s each on 16 vCPUs (AMD EPYC)."]}